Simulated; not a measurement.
{"formula": "(VO)2P2O7", "space_group": "Pbcn", "property": "dielectric response", "method": {"name": "r²SCAN+U (U = 1 eV on V) finite displacements for the vibrations and the Born charges, by forces and Berry phases, and HSE06 perturbation theory for the electronic permittivity, at 0 K, in its magnetic order", "program": "dft", "known_error": "In our tests of this method on magnetic insulators in which HSE06 gave a value, most of them with a U, the electronic permittivity was typically 5% from the measured one (12 crystals, whose mean errors reached 10%), and the static one typically 7% (15, many measured at room temperature, whose mean errors reached 21%)."}, "notes": ["Perturbation theory here doesn't take r²SCAN with spin, so the electronic permittivity is HSE06's, on the same structure.", "The indices and the reflectance, at normal incidence, hold well below the gap and above the vibrations, and the polarisability is by Clausius and Mossotti's relation. A single permittivity is a mean over directions, and the single index and the reflectance follow from the mean electronic permittivity. The principal indices are listed lowest first, and the birefringence is their spread.", "Tensors have x along a and y in the plane of a and b, and a Born tensor is that of the atom at its site's listed position, with a row for each direction of the field. An element's sites are numbered in the structure's order.", "The listed frequencies are harmonic, at Γ and transverse, with each degenerate set given once. Stability away from Γ wasn't calculated.", "The remaining notes are on the crystal's structure and ground state.", "The measured crystal that matches it was made under high pressure, and may be only metastable at normal pressure.", "r²SCAN+U can choose the wrong magnetic order, or give one to a crystal that really has none.", "A U can give moments to a compound with one d electron that really has none, as it does the metal SrVO₃, and VO₂, whose ions really pair."], "structure": {"cell": {"a": 8.396, "b": 9.525, "c": 7.448}, "sites": [["V", "8d", 0.1905, 0.0036, 0.0352], ["P", "8d", -0.0023, 0.2993, 0.543], ["O", "4c", 0, 0.6625, 0.25], ["O", "8d", 0.0001, 0.1368, 0.5282], ["O", "8d", 0.1554, 0.3524, 0.0358], ["O", "8d", 0.1446, 0.3641, 0.4626], ["O", "8d", 0.1808, 0.0316, 0.2489]], "relaxed_in": "r²SCAN+U (U = 1 eV on V)", "starting_structure": "a measured one from the Crystallography Open Database"}, "values": {"static_permittivity": 7.64, "electronic_permittivity": 3.38, "ionic_permittivity": 4.26, "refractive_index": 1.84, "principal_refractive_indices": [1.779, 1.832, 1.906], "birefringence": 0.128, "reflectance_below_the_gap": 0.087, "electronic_polarisability_Å3_per_formula_unit": 15.7, "static_permittivity_tensor": [[8.53, 0, 0], [0, 7.21, 0], [0, 0, 7.2]], "electronic_permittivity_tensor": [[3.36, 0, 0], [0, 3.16, 0], [0, 0, 3.63]], "born_charges_e": [{"site": "V", "mean": 4.38, "tensor": [[4.39, -0.12, -0.43], [-0.01, 3.6, -0.21], [-0.4, 0.62, 5.15]]}, {"site": "P", "mean": 4.23, "tensor": [[4.26, 0.07, 0], [-0.12, 4.57, -0.61], [0.15, 0.34, 3.86]]}, {"site": "O1", "mean": -1.94, "tensor": [[-1.01, 0, -0.01], [0, -1.16, 0], [0.02, 0, -3.66]]}, {"site": "O2", "mean": -2.05, "tensor": [[-2.04, 0.08, -0.13], [0.07, -3.07, -0.16], [-0.1, -0.34, -1.04]]}, {"site": "O3", "mean": -1.89, "tensor": [[-2.64, -1.01, -0.46], [-1.23, -1.93, -0.31], [-0.62, -0.36, -1.1]]}, {"site": "O4", "mean": -1.83, "tensor": [[-2.6, -1.02, 0.18], [-1.09, -1.8, 0.13], [0.08, 0.02, -1.09]]}, {"site": "O5", "mean": -1.87, "tensor": [[-0.87, 0.05, 0.3], [0, -0.79, -0.11], [0.16, -0.17, -3.94]]}], "infrared_active_frequencies_cm-1": [98, 113, 128, 136, 162, 164, 166, 172, 223, 228, 239, 251, 268, 276, 278, 281, 281, 309, 314, 324, 326, 341, 347, 349, 354, 373, 386, 408, 424, 427, 442, 451, 465, 499, 503, 540, 564, 569, 614, 627, 645, 740, 854, 855, 925, 934, 969, 1013, 1028, 1038, 1104, 1112, 1117, 1187, 1192, 1227], "permittivity_that_each_adds": [0.0, 0.0, 0.03, 0.01, 0.0, 0.0, 0.0, 0.0, 0.02, 0.1, 0.01, 0.04, 0.09, 0.0, 0.0, 0.24, 0.0, 0.31, 0.05, 0.16, 0.0, 0.35, 0.03, 0.01, 0.04, 0.07, 0.44, 0.6, 0.02, 0.03, 0.0, 0.0, 0.01, 0.02, 0.01, 0.31, 0.0, 0.0, 0.06, 0.0, 0.0, 0.03, 0.01, 0.43, 0.0, 0.04, 0.25, 0.0, 0.11, 0.0, 0.01, 0.0, 0.09, 0.0, 0.21, 0.0], "other_optical_frequencies_cm-1": [87, 88, 92, 99, 137, 145, 146, 149, 151, 153, 154, 157, 171, 190, 193, 195, 211, 220, 226, 227, 228, 235, 238, 248, 249, 255, 256, 276, 278, 281, 294, 295, 317, 317, 320, 329, 336, 338, 340, 349, 349, 352, 358, 362, 372, 380, 384, 385, 395, 399, 405, 405, 408, 423, 432, 435, 441, 445, 454, 458, 518, 537, 542, 552, 557, 571, 582, 595, 603, 611, 619, 633, 726, 738, 747, 859, 861, 938, 947, 976, 990, 1008, 1013, 1022, 1045, 1083, 1085, 1108, 1109, 1121, 1132, 1134, 1142, 1146, 1156, 1172, 1213], "highest_polar_longitudinal_frequency_cm-1": 1313}, "ground_state": {"method": "r²SCAN+U", "program": "dft", "energy_above_hull_meV_per_atom": 7, "magnetic_order": "antiferromagnetic"}, "notes_on_the_results": {"notes": ["Of the 4.26 that the ions add to the mean permittivity, 0.60 comes from the vibration at 408 cm⁻¹ (kinetic energy 64% O and 29% V), 0.44 from that at 386 cm⁻¹ (77% O and 14% V) and 0.43 from that at 855 cm⁻¹ (80% O and 20% V). The lowest vibration that adds 0.1 or more is at 281 cm⁻¹ (85% O), and adds 0.24. The polar vibrations' mean frequency, weighted by what each adds and taken over inverse squares, is 401 cm⁻¹. That leaves out those under 228 cm⁻¹, which together add only 0.07.", "The lowest optical vibration's kinetic energy is 88% O and 11% P, and the highest one's 58% O and 42% P.", "The structure's symmetry forbids piezoelectricity.", "For comparison, the crystal was relaxed again and calculated wholly in PBEsol, with a U of 2.4 eV on V. Its volume there is 0.1% smaller. Its gap on the k-mesh is then 1.93 eV. That gives a mean electronic permittivity of 3.92 and a static one of 8.41, with the lowest vibration at 84 cm⁻¹. That relaxation, and any run in PBEsol with phonons or Berry phases, count in this record's times, but not in its values."]}, "run_times": {"this_property": ["r²SCAN+U finite-difference Γ-point phonons with their ground state (52 atoms, 36 k-points, spin-polarised): 51 min on 16 vCPUs (AMD EPYC).", "r²SCAN+U single point with Berry-phase polarisation, 40 runs (52 atoms, 48 k-points, spin-polarised): 51 to 99 s each on 16 vCPUs (AMD EPYC), summing to 49 min.", "HSE06 single point (52 atoms, 8 k-points, spin-polarised): 12 min on 16 vCPUs (AMD EPYC).", "HSE06 DFPT permittivity and Born charges with their ground state (52 atoms, 8 k-points, further k-points of its own for the field's response, spin-polarised): 12 min on 32 vCPUs (AMD EPYC).", "PBEsol+U single point, 3 runs (52 atoms, spin-polarised): from 15 s (3×3×3 k-mesh) to 45 s (72 k-points) on 16 vCPUs (AMD EPYC), summing to 85 s.", "PBEsol+U search for the lowest filling of the orbitals (52 atoms, 4 k-points, spin-polarised, light settings): 33 s on 4 vCPUs (AMD EPYC).", "PBEsol+U relaxation (52 atoms, 3×3×3 k-mesh, spin-polarised, 6 steps): 40 s on 16 vCPUs (AMD EPYC).", "PBEsol+U single point with band energies, 2 runs (52 atoms, 72 k-points, spin-polarised): 68 s (bands at 38 k-points) and 90 s (bands at 44 k-points) on 16 vCPUs (AMD EPYC).", "PBEsol+U DFPT Γ-point phonons, permittivity and Born charges with their ground state (52 atoms, 36 k-points, further k-points of its own for the field's response, spin-polarised): 16 min on 16 vCPUs (AMD EPYC).", "Together these used 42 vCPU-hours."]}}